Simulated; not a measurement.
{"formula": "Ag8SeF6", "space_group": "R-3", "property": "spin–orbit splittings at the band edges", "method": {"name": "r²SCAN with spin–orbit coupling", "program": "dft", "known_error": "In our tests on 11 semiconductors with no atom heavier than tellurium, r²SCAN's split-off energies were typically 5% under the measured ones (in Carrier and Wei, arXiv:cond-mat/0403409), while its gaps are usually too narrow, and its spin splittings have had only one test against measurement (Sakano et al., arXiv:1205.3005)."}, "notes": ["The bands, and so the gap, were made self-consistent with spin–orbit coupling, with no atom moved.", "The crystal has an inversion, which with time reversal keeps every level twofold, so no band's spins are split.", "Coordinates of k are in the reciprocal axes of the conventional cell.", "The remaining notes are on the crystal's structure and ground state.", "r²SCAN puts Cu's and Ag's filled d levels too high, so such a compound's gap is typically 1 to 2 eV too narrow, and can close."], "structure": {"cell": {"a": 9.432, "c": 9.549}, "sites": [["Ag", "6c", 0, 0, 0.3421], ["Ag", "18f", 0.0204, 0.2363, 0.1466], ["Se", "3a", 0, 0, 0], ["F", "18f", 0.0307, 0.2533, 0.6189]], "relaxed_in": "r²SCAN", "starting_structure": "a calculated one from the Alexandria database"}, "values": {"r²SCAN_gap_without_the_coupling_eV": 0.09, "r²SCAN_gap_with_the_coupling_eV": 0.08, "valence_top_at": "zone-boundary point k = (0.5, 0, 0.5)", "conduction_bottom_at": "Γ", "valence_spin_splitting_meV": 0, "valence_spin_splitting_coefficient_α_eV_Å": 0, "conduction_spin_splitting_meV": 0, "conduction_spin_splitting_coefficient_α_eV_Å": 0}, "ground_state": {"method": "r²SCAN", "program": "dft", "energy_above_hull_meV_per_atom": 20, "magnetic_order": "none"}, "notes_on_the_results": {"notes": ["Without the coupling, neither edge is a threefold level that lies clear of the other bands, so no split-off energy is given."]}, "run_times": {"this_property": ["r²SCAN+SOC single point with band energies (15 atoms, 128 k-points, with a search for the band edges over many further k-points): 28 s on 16 vCPUs (AMD EPYC)."]}}